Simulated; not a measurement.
{"formula": "AuSH", "space_group": "Aem2", "property": "effective masses", "method": {"name": "r²SCAN+rVV10 without spin–orbit coupling or phonons, as the bare bands' conductivity masses, averaged over each edge's carriers at 300 K", "program": "The DFT code and BoltzTraP2 26.3.1", "known_error": "In our tests against HSE06 with spin–orbit coupling, r²SCAN's mean masses were 8% off for the electrons of 12 semiconductors and 13% off for the holes of nine, which were mostly too light."}, "notes": ["A carrier's mass is the harmonic mean over directions.", "The distance to the next band is the least at one k-point, among the states within 0.1 eV of the edge.", "Spin–orbit coupling on its heavy atoms can change the masses markedly.", "Coordinates of k are in the reciprocal axes of the conventional cell.", "The remaining notes are on the crystal's structure and ground state.", "The gap in r²SCAN+rVV10 is typically 20 to 30% too narrow, by our tests.", "With spin–orbit coupling a gap in r²SCAN+rVV10 is usually too narrow, so it needn't be nearer the real one than the gap without."], "structure": {"cell": {"a": 4.968, "b": 6.996, "c": 6.16}, "sites": [["Au", "4a", 0, 0, 0], ["H", "4c", 0.4011, 0.25, 0.1936], ["S", "4c", 0.3026, 0.25, 0.9875]], "relaxed_in": "r²SCAN+rVV10", "starting_structure": "a calculated one from the Open Quantum Materials Database"}, "values": {"electron_mass_mₑ": 0.51, "electron_masses_by_direction_mₑ": {"along a": 0.47, "along c": 0.52, "along b": 0.54}, "electron_density_of_states_mass_mₑ": 1.3, "effective_density_of_conduction_states_at_300_K_per_cm3": 3.7e+19, "conduction_bottom_at": "near k = (0.05, 1, 0)", "distance_to_the_next_conduction_band_eV": 0.06, "hole_mass_mₑ": 0.36, "hole_masses_by_direction_mₑ": {"along c": 0.19, "along b": 0.46, "along a": 1.6}, "hole_density_of_states_mass_mₑ": 0.5, "effective_density_of_valence_states_at_300_K_per_cm3": 9e+18, "valence_top_at": "zone-boundary point k = (0.5, 0, 0)", "distance_to_the_next_valence_band_eV": 1.82}, "ground_state": {"method": "r²SCAN+rVV10", "program": "dft", "energy_above_hull_meV_per_atom": 0, "magnetic_order": "none"}, "run_times": {"this_property": ["r²SCAN+rVV10 single point with band energies, 2 runs (6 atoms, 96 k-points): 6 s (bands at 1 k-point) and 9 s (bands at 92 k-points) on 4 vCPUs (AMD EPYC).", "r²SCAN+rVV10 single point with band energies, 4 runs (6 atoms, 96 k-points): from 5 s (bands at 279 k-points) to 15 s (bands at 320 k-points) on 16 vCPUs, summing to 31 s.", "BoltzTraP2, band interpolation and Boltzmann transport (6 atoms, 3 bands, 579 irreducible k-points): 6 s on 4 vCPUs (Intel Xeon).", "Together these used 9.7 vCPU-minutes."]}}